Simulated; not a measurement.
{"formula": "Ba3Sr2CaTe6", "space_group": "C2/m", "property": "band gap", "method": {"name": "HSE06, without phonons or spin–orbit coupling, but for the values that name the coupling", "program": "dft", "known_error": "In our tests on 150 semiconductors to which it gave 1 to 4 eV, HSE06 missed the measured gap by 0.3 eV on average, and was up to about 1 eV too narrow in ionic ones."}, "notes": ["HSE06's band edges were sought on its k-mesh, at points where the ground state's bands lie at or near their edges, and where its own levels pointed to a narrower gap. So a place that symmetry doesn't fix is usually taken from those bands, and is only rough.", "The change that spin–orbit coupling makes to the gap is from HSE06 made self-consistent with it.", "In our tests on 16 gaps under 4 eV, HSE06 with the coupling was 0.2 eV narrower than measured on average, and it can be 1 eV narrower in an ionic crystal.", "Coordinates of k are in the reciprocal axes of the conventional cell."], "values": {"band_gap_eV": 2.27, "gap_type": "indirect", "valence_top_at": "Γ", "conduction_bottom_at": "zone-boundary point k = (1, 0, 0)", "least_direct_gap_eV": 2.43, "least_direct_gap_at": "near k = (0.44, 0, 0)", "band_gap_with_spin_orbit_eV": 1.98, "least_direct_gap_with_spin_orbit_eV": 2.16}, "structure": {"cell": {"a": 20.933, "b": 4.799, "c": 9.611, "beta": 103.37}, "sites": [["Ba", "2a", 0, 0, 0], ["Ba", "4i", 0.3326, 0, 0.6656], ["Sr", "4i", 0.3344, 0, 0.1681], ["Ca", "2c", 0, 0, 0.5], ["Te", "4i", 0.1603, 0, 0.5886], ["Te", "4i", 0.1697, 0, 0.0762], ["Te", "4i", 0.4979, 0, 0.266]], "relaxed_in": "r²SCAN+rVV10", "starting_structure": "a calculated one from the Alexandria database"}, "ground_state": {"method": "r²SCAN+rVV10", "program": "dft", "energy_above_hull_meV_per_atom": 17, "band_gap_eV": 1.89, "band_gap_with_spin_orbit_eV": 1.63, "magnetic_order": "none"}, "run_times": {"this_property": ["HSE06 single point with band energies (12 atoms, 30 k-points, bands at 4 k-points): 41 s on 32 vCPUs (AMD EPYC).", "HSE06 single point with band energies (12 atoms, 10 k-points, bands at 2 k-points): 23 s on 16 vCPUs (AMD EPYC).", "HSE06+SOC single point with band energies (12 atoms, 10 k-points, bands at 2 k-points): 56 s on 32 vCPUs (AMD EPYC).", "Together these used 58 vCPU-minutes."]}}